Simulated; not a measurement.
{"formula": "LaIrH6", "space_group": "R-3m", "property": "effective masses", "method": {"name": "r²SCAN without spin–orbit coupling or phonons, as the bare bands' conductivity masses, averaged over each edge's carriers at 300 K", "program": "The DFT code and BoltzTraP2 26.3.1"}, "notes": ["A carrier's mass is the harmonic mean over directions.", "The distance to the next band is the least at one k-point, among the states within 0.1 eV of the edge.", "Spin–orbit coupling on its heavy atoms can change the masses markedly.", "Coordinates of k are in the reciprocal axes of the conventional cell.", "The remaining notes are on the crystal's structure and ground state.", "The gap in r²SCAN is typically 20 to 30% too narrow, by our tests.", "With spin–orbit coupling a gap in r²SCAN is usually too narrow, so it needn't be nearer the real one than the gap without."], "caution": "Some of these results are doubtful; see the notes after them.", "values": {"electron_mass_mₑ": 0.73, "electron_masses_by_direction_mₑ": {"in the ab plane": 1.3, "along c": 0.39}, "electron_density_of_states_mass_mₑ": 3.4, "effective_density_of_conduction_states_at_300_K_per_cm3": 1.6e+20, "conduction_bottom_at": "Γ", "distance_to_the_next_conduction_band_eV": 0.0, "hole_mass_mₑ": 7.8, "hole_masses_by_direction_mₑ": {"in the ab plane": 10, "along c": 5.2}, "hole_density_of_states_mass_mₑ": 22, "effective_density_of_valence_states_at_300_K_per_cm3": 2.6e+21, "valence_top_at": "near k = (0.07, 0.93, 0.08)", "distance_to_the_next_valence_band_eV": 0.0}, "structure": {"cell": {"a": 6.554, "c": 6.257}, "sites": [["La", "3a", 0, 0, 0], ["Ir", "3b", 0, 0, 0.5], ["H", "18h", 0.1171, 0.8829, 0.6599]], "relaxed_in": "r²SCAN", "starting_structure": "a calculated one, made by putting other elements into a structure from the Materials Project or the Crystallography Open Database and relaxing it with the learned potential PET-OMat"}, "ground_state": {"method": "r²SCAN", "program": "dft", "energy_above_hull_meV_per_atom": 102, "magnetic_order": "none"}, "notes_on_the_results": {"notes": ["Two bands meet at the conduction bottom, to within 5 meV.", "HSE06 puts the valence top at Γ, so the holes' masses may differ from these.", "The remaining notes are on the crystal's structure and ground state.", "The crystal lies 102 meV per atom above another structure of this formula, one from Alexandria in space group R-3m too but with its atoms arranged differently."], "on_the_method": {"known_error": "We have no test on bands as narrow as its holes', whose masses depend strongly on the functional, and whose real carriers often hop as small polarons."}}, "run_times": {"this_property": ["r²SCAN single point with band energies, 6 runs (8 atoms, 128 k-points): from 5 s (bands at 2 k-points) to 11 s (bands at 320 k-points) on 4 vCPUs (Intel Xeon), summing to 50 s.", "BoltzTraP2, band interpolation and Boltzmann transport (8 atoms, 5 bands, 608 irreducible k-points): 10 s on 4 vCPUs (AMD EPYC).", "Together these used 4.0 vCPU-minutes."]}}